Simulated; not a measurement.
{"formula": "C12H22F3OP", "space_group": "Cc", "property": "spin–orbit splittings at the band edges", "method": {"name": "r²SCAN with spin–orbit coupling", "program": "dft", "known_error": "In our tests on 11 semiconductors with no atom heavier than tellurium, r²SCAN's split-off energies were typically 5% under the measured ones (in Carrier and Wei, arXiv:cond-mat/0403409), while its gaps are usually too narrow, and its spin splittings have had only one test against measurement (Sakano et al., arXiv:1205.3005)."}, "notes": ["The bands, and so the gap, were made self-consistent with spin–orbit coupling, with no atom moved.", "Coordinates of k are in the reciprocal axes of the conventional cell.", "The remaining notes are on the crystal's structure and ground state.", "In a crystal of molecules, the gap in r²SCAN+rVV10 was typically 35 to 45% narrower than by G₀W₀ in our tests."], "values": {"r²SCAN_gap_without_the_coupling_eV": 4.24, "r²SCAN_gap_with_the_coupling_eV": 4.24, "valence_top_at": "near k = (0.39, 0.94, −0.11)", "conduction_bottom_at": "zone-boundary point k = (0, 1, 0)", "valence_spin_splitting_meV": 0, "conduction_spin_splitting_meV": 0, "conduction_spin_splitting_coefficient_α_eV_Å": "under 0.05"}, "structure": {"cell": {"a": 8.295, "b": 19.779, "c": 8.288, "beta": 101.03}, "sites": [["C", "4a", 0, 0.0392, 0], ["C", "4a", 0.015, 0.1105, 0.0726], ["C", "4a", 0.0239, 0.106, 0.2591], ["C", "4a", 0.0919, 0.4194, 0.9117], ["C", "4a", 0.1012, 0.1765, 0.7136], ["C", "4a", 0.2027, 0.2357, 0.1142], ["C", "4a", 0.2517, 0.1514, 0.8355], ["C", "4a", 0.304, 0.0817, 0.7826], ["C", "4a", 0.3635, 0.3478, 0.4967], ["C", "4a", 0.379, 0.1076, 0.1668], ["C", "4a", 0.3935, 0.2011, 0.8329], ["C", "4a", 0.4432, 0.1235, 0.3293], ["H", "4a", 0.0025, 0.1392, 0.6921], ["H", "4a", 0.0285, 0.1558, 0.3163], ["H", "4a", 0.0539, 0.2238, 0.7546], ["H", "4a", 0.1104, 0.0092, 0.0424], ["H", "4a", 0.1026, 0.2629, 0.0361], ["H", "4a", 0.131, 0.0774, 0.3197], ["H", "4a", 0.1394, 0.1859, 0.5963], ["H", "4a", 0.1865, 0.2359, 0.2414], ["H", "4a", 0.217, 0.0418, 0.7961], ["H", "4a", 0.2568, 0.3708, 0.5352], ["H", "4a", 0.3184, 0.2606, 0.1094], ["H", "4a", 0.3129, 0.0852, 0.6531], ["H", "4a", 0.3404, 0.3482, 0.3628], ["H", "4a", 0.355, 0.2534, 0.8449], ["H", "4a", 0.4249, 0.0672, 0.8503], ["H", "4a", 0.371, 0.2952, 0.5378], ["H", "4a", 0.4324, 0.0665, 0.1091], ["H", "4a", 0.3968, 0.4864, 0.5386], ["H", "4a", 0.4134, 0.4195, 0.7807], ["H", "4a", 0.4304, 0.1954, 0.714], ["H", "4a", 0.4747, 0.4599, 0.3659], ["H", "4a", 0.4994, 0.1904, 0.9301], ["P", "4a", 0.2133, 0.1498, 0.0484], ["O", "4a", 0.3998, 0.1671, 0.422], ["F", "4a", 0.0566, 0.4548, 0.0398], ["F", "4a", 0.1457, 0.4646, 0.8124], ["F", "4a", 0.2217, 0.3796, 0.9736]], "relaxed_in": "r²SCAN+rVV10", "starting_structure": "a measured one from the Crystallography Open Database"}, "ground_state": {"method": "r²SCAN+rVV10", "program": "dft", "energy_above_hull_meV_per_atom": 152, "magnetic_order": "none"}, "notes_on_the_results": {"notes": ["Without the coupling, neither edge is a threefold level that lies clear of the other bands, so no split-off energy is given.", "Spins at the valence edge: the band's two branches lie within 1 meV of each other. The edge lies 0.194 Å⁻¹ from the zone-boundary point k = (0.5, 0.5, 0), where time reversal makes them meet, and 13 meV higher than the band there. That is more than the splitting, so the edge has been moved by something else, and no linear coefficient describes it.", "Spins at the conduction edge: the band's two branches lie within 1 meV of each other. Near the zone-boundary point k = (0, 1, 0) they have no splitting that is linear in k, or one with a coefficient under 0.05 eV Å.", "The remaining notes are on the crystal's structure and ground state.", "Its volume ends 6% smaller than in the measured structure from which it began. The calculation leaves out thermal and zero-point expansion."]}, "run_times": {"this_property": ["r²SCAN single point, 2 runs (78 atoms): 18 s (20 k-points) and 54 s (60 k-points) on 16 vCPUs (Intel Xeon).", "r²SCAN single point with band energies, 3 runs (78 atoms, 20 k-points): from 23 s (bands at 10 k-points) to 67 s (bands at 61 k-points) on 16 vCPUs (Intel Xeon), summing to 2.3 min.", "r²SCAN+SOC single point with band energies (78 atoms, 20 k-points, with a search for the band edges over many further k-points): 3.4 min on 16 vCPUs (Intel Xeon).", "Together these used 1.8 vCPU-hours."]}}